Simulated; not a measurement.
{"formula": "Ca3Pd2Zn2As4", "space_group": "P-3m1", "property": "relaxed structure and formation energy", "method": {"name": "r²SCAN", "program": "dft", "known_error": "On compounds other than oxides and halides in our tests, it missed measured formation enthalpies by 0.06 eV per atom and volumes by 1.6% on average. Its competing phases and elements may have used any of our builds. Put on one zero, their energies agreed within 0.13 meV per atom in nine of ten, but about one magnetic run in fifty ended in another state."}, "notes": ["A learned potential took the relaxation's first steps, and DFT finished it. No distortion of lower symmetry was looked for, except any that an order of spins or orbitals brings, so the crystal may be unstable against one.", "The hull is built from a list of measured and predicted phases of these elements, in the same method. Most of those were relaxed by a learned potential and then loosely by DFT, which in a few left the potential's cell as it was.", "In our tests the cohesive energies of 22 transition metals missed by 0.4 eV per atom on average, and a compound carries its elements' errors in proportion.", "The states at the Fermi level are averaged over about 0.1 eV.", "A label such as Ca1 counts that element's sites, in the structure's order.", "Our list of phases has no other structure of this formula, so none was compared."], "structure": {"cell": {"a": 4.199, "c": 15.295}, "sites": [["Ca", "1a", 0, 0, 0], ["Ca", "2c", 0, 0, 0.2725], ["Pd", "2d", "1/3", "2/3", 0.1357], ["Zn", "2d", "1/3", "2/3", 0.5599], ["As", "2d", "1/3", "2/3", 0.3911], ["As", "2d", "1/3", "2/3", 0.8617]], "relaxed_in": "r²SCAN", "before_relaxation": {"source": "a calculated one, made by putting other elements into a structure from the Materials Project or the Crystallography Open Database and relaxing it with the learned potential PET-OMat", "space_group": "P-3m1", "cell": {"a": 4.251, "c": 15.32}, "sites": [["Ca", "1a", 0, 0, 0], ["Ca", "2c", 0, 0, 0.2689], ["Pd", "2d", "1/3", "2/3", 0.1367], ["Zn", "2d", "1/3", "2/3", 0.5602], ["As", "2d", "1/3", "2/3", 0.3895], ["As", "2d", "1/3", "2/3", 0.8634]]}}, "values": {"formation_energy_eV_per_atom": -0.934, "energy_above_hull_meV_per_atom": 22, "cohesive_energy_eV_per_atom": 3.56, "band_gap_eV": 0.0, "states_at_fermi_level_per_eV_per_atom": 0.36, "unenhanced_sommerfeld_coefficient_mJ_per_K2_per_mol_of_atoms": 0.84, "density_g_per_cm3": 5.43, "volume_Å3_per_atom": 21.23, "magnetic_order": "none", "dimensions_of_bonding": 3, "is_polar": false, "nearest_neighbours_Å": {"Pd–As": 2.42, "Zn–As": 2.54, "Ca–As": 3.03, "Ca–Pd": 3.19}, "neighbours": {"Ca1": "6 Pd at 3.19 Å and 6 As at 3.22 Å [CaAs₆ octahedron, angles 81 to 99°]", "Ca2": "6 As (3 at 3.03 and 3 at 3.18 Å) [CaAs₆ octahedron, angles 83 to 95°]", "Pd": "3 As at 2.42 Å and 6 Ca (3 at 3.19 and 3 at 3.20 Å) [PdAs₃ trigonal plane]", "Zn": "4 As (3 at 2.54 and 1 at 2.58 Å) and 3 Zn at 3.04 Å [ZnAs₄ tetrahedron]", "As1": "4 Zn (3 at 2.54 and 1 at 2.58 Å) and 3 Ca at 3.03 Å", "As2": "3 Pd at 2.42 Å and 6 Ca (3 at 3.18 and 3 at 3.22 Å)"}, "shortest_distances_of_other_pairs_Å": {"Ca–Zn": 3.53}, "lowest_mixture_of_other_formulas": [{"formula": "Ca3Pd4As4", "space_group": "Pmmm", "share_of_atoms": 0.429, "formation_energy_eV_per_atom": -0.964, "structure_is_by_analogy": true}, {"formula": "Ca2ZnAs2", "space_group": "Cmc2_1", "share_of_atoms": 0.26, "formation_energy_eV_per_atom": -1.163, "structure_is_by_analogy": true}, {"formula": "CaZn2As2", "space_group": "P-3m1", "share_of_atoms": 0.26, "formation_energy_eV_per_atom": -0.806, "structure_is_from": "the Materials Project"}, {"formula": "PdZn", "space_group": "P4/mmm", "share_of_atoms": 0.052, "formation_energy_eV_per_atom": -0.596, "structure_is_from": "the Materials Project"}], "energy_above_that_mixture_meV_per_atom": 22}, "notes_on_the_results": {"notes": ["Through its 6 As, Ca1 shares faces with 2 Ca, edges with 6 Ca and 6 Pd, and corners with 12 Ca (Ca–As–Ca 135°) and 6 Pd. Through its 6 As, Ca2 shares a face with 1 Ca, edges with 6 Ca, 3 Pd and 3 Zn, and corners with 6 Ca (Ca–As–Ca 135°), 3 Pd and 6 Zn. Through its 3 As, Pd shares edges with 6 Ca, and corners with 6 Ca and 6 Pd (Pd–As–Pd 120°). Through its 4 As, Zn shares edges with 3 Ca and 3 Zn, and corners with 6 Ca and 6 Zn (Zn–As–Zn 112°).", "The formation energy is relative to fcc Ca, fcc Pd (ferromagnetic in r²SCAN, unlike the real metal; the moments lower that metal by about 10 meV per Pd atom), hcp Zn and black As (not its usual form).", "No lower state came from starting with parallel or opposed spins."]}, "run_times": {"relaxation_and_ground_state": ["r²SCAN single point, 8 runs (11 atoms): from 11 s (225 k-points, light settings) to 22 s (225 k-points, spin-polarised, light settings) on 4 vCPUs (AMD EPYC), summing to 2.3 min.", "r²SCAN single point, 4 runs: from 9 s (11 atoms, 576 k-points) to 27 s (22 atoms, 150 k-points, spin-polarised, light settings) on 16 vCPUs (AMD EPYC), summing to 75 s.", "r²SCAN relaxation (11 atoms, 225 k-points, 5 steps): 9 s on 16 vCPUs (AMD EPYC).", "r²SCAN single point with band energies (11 atoms, 225 k-points, bands at 146 k-points): 14 s on 16 vCPUs (AMD EPYC).", "Together these used 35 vCPU-minutes."]}}